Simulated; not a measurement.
{"formula": "TiIrZnGa", "space_group": "F-43m", "property": "phonon spectrum", "method": {"name": "harmonic phonons by finite displacements in r²SCAN", "program": "Our DFT code for the forces and phonopy 4.13 for the interpolation, with our own scripts for the force constants and sums", "known_error": "In our tests of r²SCAN, 11 of 136 crystals with a measured structure had an imaginary mode, and in 7 crystals whose lowest mode was at 20i to 73i cm⁻¹, VASP's lay within 9 cm⁻¹ of it."}, "notes": ["The LO–TO splitting is from Born charges and ε∞ found by perturbation theory in our DFT code with r²SCAN.", "The optical frequencies at Γ are without the shift of the longitudinal modes.", "The zone's boundary is listed only where a wave doubles the cell.", "A negative frequency is an imaginary one.", "Wavevectors q are in the reciprocal axes of the conventional cell.", "The values leave out spin–orbit coupling.", "The remaining notes are on the crystal's structure and ground state.", "In an intermetallic compound, boride, carbide or silicide of a transition metal, the gap in r²SCAN can be too wide as well as too narrow."], "caution": "Some of these results are doubtful; see the notes after them.", "structure": {"cell": {"a": 6.123}, "sites": [["Ti", "4a", 0, 0, 0], ["Ir", "4c", 0.25, 0.25, 0.25], ["Zn", "4d", 0.75, 0.75, 0.75], ["Ga", "4b", 0.5, 0.5, 0.5]], "relaxed_in": "r²SCAN", "starting_structure": "a calculated one from the Alexandria database"}, "values": {"has_imaginary_modes": true, "most_imaginary_frequency_cm-1": -13, "most_imaginary_at": "q = (1/3, 1/3, 0)", "highest_frequency_cm-1": 312, "optical_frequencies_at_gamma_cm-1": [118, 118, 118, 188, 188, 188, 257, 257, 257], "highest_longitudinal_frequency_at_gamma_cm-1": 259, "frequencies_at_zone_boundary_cm-1": {"X": [27, 27, 115, 115, 134, 157, 169, 182, 182, 295, 296, 296], "L": [71, 71, 86, 86, 102, 130, 193, 194, 194, 280, 280, 299]}, "dispersion_cm-1": {"(ζ, 0, 0)": {"ζ = 0": [0, 0, 0, 118, 118, 162, 188, 188, 190, 257, 257, 259], "ζ = 1/4*": [40, 40, 54, 106, 106, 164, 187, 190, 190, 266, 266, 267], "ζ = 1/2": [68, 68, 86, 86, 96, 165, 180, 190, 190, 281, 281, 282], "ζ = 3/4*": [46, 46, 105, 105, 124, 160, 172, 185, 185, 292, 292, 292], "ζ = 1": [27, 27, 115, 115, 134, 157, 169, 182, 182, 295, 296, 296]}, "(ζ, ζ, 0)": {"ζ = 0": [0, 0, 0, 118, 118, 162, 188, 188, 190, 257, 257, 259], "ζ = 1/4*": [-7, 56, 88, 97, 119, 137, 187, 189, 200, 267, 271, 277], "ζ = 1/3": [-13, 70, 89, 105, 116, 127, 186, 188, 201, 270, 277, 288], "ζ = 1/2": [8, 70, 101, 109, 116, 122, 187, 188, 200, 279, 280, 303], "ζ = 3/4*": [24, 80, 99, 108, 114, 137, 175, 184, 198, 280, 289, 310], "ζ = 1": [27, 27, 115, 115, 134, 157, 169, 182, 182, 295, 296, 296]}, "(ζ, ζ, ζ)": {"ζ = 0": [0, 0, 0, 118, 118, 162, 188, 188, 190, 257, 257, 259], "ζ = 1/8*": [20, 20, 61, 115, 115, 146, 189, 189, 196, 262, 262, 267], "ζ = 1/4*": [41, 41, 103, 108, 108, 125, 191, 191, 197, 272, 272, 283], "ζ = 3/8*": [59, 59, 95, 95, 102, 132, 193, 193, 194, 278, 278, 295], "ζ = 1/2": [71, 71, 86, 86, 102, 130, 193, 194, 194, 280, 280, 299]}}, "density_of_states": {"bin_width_cm-1": 20, "percent_of_modes": [1, 3, 6, 8, 10, 13, 7, 3, 4, 19, 2, 0, 0, 9, 11, 5], "percent_imaginary": "<0.1"}, "mean_frequency_cm-1": null, "zero_point_energy_meV_per_atom": null, "vibrational_entropy_J_per_K_mol_atoms": null, "isochoric_heat_capacity_J_per_K_mol_atoms": null}, "ground_state": {"method": "r²SCAN", "program": "our DFT code", "energy_above_hull_meV_per_atom": 88, "magnetic_order": "none"}, "notes_on_the_results": {"notes": ["The force constants are from frozen waves at 6 distinct wavevectors, on a superlattice that is at least 12 Å across. One more wave was calculated, where the interpolation was imaginary.", "There are imaginary modes at 1 of the 7 wavevectors that were calculated. The lowest calculated mode is 13i cm⁻¹ at q = (1/3, 1/3, 0). It has 51% of its kinetic energy on Ir, 21% on Zn, 18% on Ga and 10% on Ti, and moves the atoms mostly across the wavevector. So the crystal would probably distort at 0 K, unless zero-point motion prevents it. Heat can make such a structure stable, which harmonic phonons can't show.", "The sums over the modes don't count as values, since they need every mode to be real. With every imaginary mode taken as a real one of the same size, the sums over the zone give a mean frequency of 165 cm⁻¹, a zero-point energy of 30.7 meV per atom, and at 298 K an entropy of 35.5 and a heat capacity of 23.4 J/(K·mol of atoms). The lowest gap in the spectrum runs from 207 to 257 cm⁻¹.", "The dispersion's lines are in the reciprocal axes of the conventional cell, and run from Γ up to the wave that doubles the primitive cell. A point with * is interpolated, which is least sure for the lowest branches, and can make a real mode imaginary. At ζ = 0 the longitudinal modes have their shift for that direction. Here the interpolation may well make the lowest modes too soft."]}, "run_times": {"this_property": ["Our DFT code, r²SCAN single point, 6 runs (4 atoms): from 7 s (1,024 k-points) to 27 s (960 k-points) on 4 vCPUs (AMD EPYC), summing to 2.1 min.", "Our DFT code, r²SCAN single point, 18 runs: from 14 s (8 atoms, 512 k-points) to 59 s (24 atoms, 160 k-points) on 16 vCPUs, summing to 9.3 min.", "Our DFT code, r²SCAN DFPT permittivity and Born charges with their ground state (4 atoms, 9×9×9 k-mesh, further k-points of its own for the field's response): 24 s on 4 vCPUs (AMD EPYC).", "phonopy, phonon spectrum and thermal properties from given force constants (4 atoms): 2 s on 4 vCPUs (AMD EPYC).", "phonopy, phonon density of states from given force constants (4 atoms): 2 s on 4 vCPUs (AMD EPYC).", "phonopy, phonon dispersion from given force constants (4 atoms): 1 s on 4 vCPUs (AMD EPYC).", "Together these used 2.7 vCPU-hours."]}}